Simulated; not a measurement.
{"formula": "La8Ag2Al", "space_group": "C2/m", "property": "relaxed structure and formation energy", "method": {"name": "r²SCAN", "program": "dft", "known_error": "On alloys and other crystals with few anions or none in our tests, it missed measured formation enthalpies by 0.05 eV per atom and volumes by 1.5% on average. Its competing phases and elements may have used any of our builds. Put on one zero, their energies agreed within 0.13 meV per atom in nine of ten, but about one magnetic run in fifty ended in another state."}, "notes": ["The hull is built from a list of measured and predicted phases of these elements, in the same method. Most of those were relaxed by a learned potential and then loosely by DFT, which in a few left the potential's cell as it was.", "In our tests the cohesive energies of 22 transition metals missed by 0.4 eV per atom on average, and a compound carries its elements' errors in proportion.", "The states at the Fermi level are averaged over about 0.1 eV.", "A label such as La1 counts that element's sites, in the structure's order.", "The formation energy is relative to double hcp La, fcc Ag and fcc Al.", "Our list of phases has no other structure of this formula, so none was compared."], "structure": {"cell": {"a": 18.948, "b": 5.272, "c": 7.566, "beta": 111.38}, "sites": [["La", "4i", 0.0857, 0, 0.4632], ["La", "4i", 0.1712, 0, 0.9875], ["La", "4i", 0.3094, 0, 0.6821], ["La", "4i", 0.4779, 0, 0.2285], ["Ag", "4i", 0.3251, 0, 0.2931], ["Al", "2a", 0, 0, 0]], "relaxed_in": "r²SCAN", "before_relaxation": {"source": "a calculated one from the Alexandria database", "space_group": "C2/m", "cell": {"a": 18.782, "b": 5.285, "c": 7.578, "beta": 110.99}, "sites": [["La", "4i", 0.0865, 0, 0.4605], ["La", "4i", 0.1702, 0, 0.9808], ["La", "4i", 0.3089, 0, 0.692], ["La", "4i", 0.4777, 0, 0.227], ["Ag", "4i", 0.3238, 0, 0.2994], ["Al", "2a", 0, 0, 0]]}}, "values": {"formation_energy_eV_per_atom": -0.169, "energy_above_hull_meV_per_atom": 24, "cohesive_energy_eV_per_atom": 3.88, "band_gap_eV": 0.0, "states_at_fermi_level_per_eV_per_atom": 0.82, "unenhanced_sommerfeld_coefficient_mJ_per_K2_per_mol_of_atoms": 1.93, "density_g_per_cm3": 6.39, "volume_Å3_per_atom": 31.99, "magnetic_order": "none", "dimensions_of_bonding": 3, "is_polar": false, "nearest_neighbours_Å": {"La–Ag": 2.99, "La–Al": 3.26}, "neighbours": {"La1": "1 Al at 3.28 Å, 2 Ag at 3.31 Å and 9 La at 3.41 to 3.99 Å", "La2": "3 Ag (1 at 2.99 and 2 at 3.40 Å), 1 Al at 3.28 Å and 7 La at 3.56 to 3.93 Å", "La3": "3 Ag (1 at 3.06 and 2 at 3.72 Å) and 8 La at 3.56 to 3.95 Å", "La4": "1 Ag at 3.11 Å, 2 Al at 3.26 Å and 9 La at 3.41 to 3.99 Å", "Ag": "9 La at 2.99 to 3.72 Å", "Al": "8 La (4 at 3.26 and 4 at 3.28 Å) [distorted cube]"}, "lowest_mixture_of_other_formulas": [{"formula": "La2Ag", "space_group": "Pnma", "share_of_atoms": 0.545, "formation_energy_eV_per_atom": -0.181, "structure_is_by_analogy": true}, {"formula": "La3Al", "space_group": "P6_3/mmc", "share_of_atoms": 0.364, "formation_energy_eV_per_atom": -0.259, "structure_is_from": "the Materials Project"}, {"formula": "La", "share_of_atoms": 0.091}], "energy_above_that_mixture_meV_per_atom": 24}, "notes_on_the_results": {"notes": ["DFT reaches this structure both by itself and after a learned potential has taken the relaxation's first steps. No distortion of lower symmetry was looked for, except any that an order of spins or orbitals brings, so the crystal may be unstable against one.", "No lower state came from starting with parallel or opposed spins."]}, "run_times": {"relaxation_and_ground_state": ["The learned potential PET-MAD, first guess at the structure, which DFT may not use (11 atoms): 11 s on 4 vCPUs (AMD EPYC).", "r²SCAN single point, 3 runs (11 atoms): from 15 s (96 k-points, light settings) to 50 s (36 k-points, spin-polarised) on 4 vCPUs (AMD EPYC), summing to 1.9 min.", "r²SCAN single point, 18 runs (11 atoms): from 11 s to 22 s (both of those: 96 k-points, spin-polarised, light settings) on 16 vCPUs (AMD EPYC), summing to 5.2 min.", "r²SCAN relaxation, 3 runs (11 atoms): from 10 s (48 k-points, 5 steps) to 31 s (144 k-points, 10 steps) on 16 vCPUs (AMD EPYC), summing to 71 s.", "r²SCAN single point with band energies (11 atoms, 144 k-points, bands at 193 k-points): 25 s on 16 vCPUs (AMD EPYC).", "Together these used 1.9 vCPU-hours."]}}